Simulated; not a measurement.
{"formula": "ZnSnAs2", "space_group": "P-4m2", "property": "Mössbauer parameters", "of": {"nucleus": "119Sn"}, "method": {"name": "r²SCAN+rVV10", "program": "dft", "known_error": "In our tests its isomer shifts missed 27 measured ones by 0.12 mm/s on average, and its splittings were typically a quarter off, and too large for tin(II)."}, "notes": ["The parameters are for atoms at rest. Velocities are for the γ ray of 23.87 keV. The splitting has the sign of eQVzz, for the excited level's tabulated quadrupole moment Q of −132 mb (Stone, IAEA, INDC(NDS)-0833, 2021).", "The isomer shift is against CaSnO₃ or SnO₂, from the density at the nucleus by a straight line that is fitted to the measured shifts of 27 sites. How well it ranks similar crystals hasn't been tested.", "Spin–orbit coupling is left out, which can move the gradients at and beside Sn. In our tests it moved some heavy elements' by next to nothing, and Bi's in Bi₂Se₃ by over half.", "The remaining notes are on the crystal's structure and ground state.", "The ground state's two gaps alone don't show whether spin–orbit coupling has inverted the bands."], "caution": "The crystal's structure or ground state is in some doubt; see the notes after the results.", "structure": {"cell": {"a": 4.143, "c": 5.81}, "sites": [["Zn", "1a", 0, 0, 0], ["Sn", "1c", 0.5, 0.5, 0.5], ["As", "2g", 0, 0.5, 0.2244]], "relaxed_in": "r²SCAN+rVV10", "starting_structure": "a calculated one from the Materials Project"}, "values": {"sites": {"Sn": {"isomer_shift_mm_per_s": 1.81, "quadrupole_splitting_mm_per_s": 0.08, "Vzz_1e21_V_per_m2": -0.93, "asymmetry": 0, "Vzz_axis": "along c"}}}, "ground_state": {"method": "r²SCAN+rVV10", "program": "dft", "energy_above_hull_meV_per_atom": 0, "magnetic_order": "none"}, "notes_on_the_results": {"notes": ["By Löwdin's projections, Sn's valence shell holds 1.31 s and 2.21 p electrons, of which the p orbital along the axis of Vzz holds 0.74 electrons, and the two across it 0.74 each on average. These counts move charge from anions to cations, so they compare only between sites with like neighbours, and to about 0.03 electron. In our tests an imbalance of under 0.2 electron followed the gradient poorly. In a few test crystals an s electron was worth about +3.6 mm/s of shift, and a p electron −0.4.", "The remaining notes are on the crystal's structure and ground state.", "In r²SCAN+rVV10, a gap as narrow as this crystal's is often half the real one, or less."]}, "run_times": {"this_property": ["r²SCAN+rVV10 single point with electric field gradients (4 atoms, 392 k-points): 8 s on 4 vCPUs (AMD EPYC).", "r²SCAN+rVV10 single point (4 atoms, 392 k-points): 10 s on 4 vCPUs (AMD EPYC).", "Together these used 72 vCPU-seconds."]}}